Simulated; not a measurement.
{"formula": "Sb2Te3", "space_group": "R-3m", "property": "the elastic constants, and the bulk, shear and Young's moduli, in HSE06+D3", "method": {"name": "small strains in HSE06, starting from the crystal as relaxed in HSE06+D3", "program": "dft", "run_in": "HSE06+D3", "as_run": ["The DFT code strained the relaxed crystal in HSE06+D3. Its stresses are corrected for a coarse k-mesh by runs of r²SCAN+rVV10. r²SCAN has next to no gap there, so that correction is rough."], "in_general": "The crystal is relaxed in HSE06, with D3 dispersion if its ground state is in HSE06+D3 or has layers, chains or molecules, and strained slightly along each independent direction, in its magnetic order. Each cell's atoms are relaxed on a coarse k-mesh, and r²SCAN's change of stress on a fine one corrects for that, except in magnetic, correlated or nearly gapless insulators. The moduli are Hill's means at 0 K. The DFT code relaxes the crystal and each strained cell's atoms, and gives the stresses. Our own scripts combine them and fit the constants."}, "caution": "Some of these results are doubtful; see the notes after them.", "structure": {"cell": {"a": 4.202, "c": 29.849}, "sites": [["Sb", "6c", 0, 0, 0.3985], ["Te", "3a", 0, 0, 0], ["Te", "6c", 0, 0, 0.2116]], "relaxed_in": "HSE06+D3", "starting_structure": "a measured one from the Crystallography Open Database"}, "values": {"bulk_modulus_in_HSE06+D3_in_GPa": 43, "shear_modulus_in_HSE06+D3_in_GPa": 30, "Young's_modulus_in_HSE06+D3_in_GPa": 73}, "notes_on_the_results": {"notes": ["The DFT code strained the relaxed crystal in HSE06+D3. Its stresses are corrected for a coarse k-mesh by runs of r²SCAN+rVV10. r²SCAN has next to no gap there, so that correction is rough.", "Elastic constants in GPa (atoms relaxed under strains of about 2%, x along a and y in the plane of a and b): C₁₁ = 92.2, C₁₂ = 18.8, C₁₃ = 27.8, C₃₃ = 57.5, C₄₄ = 40.5, C₁₄ = −21.0.", "A polycrystal, by Hill's mean: bulk modulus 42.8 GPa, shear modulus 29.8 GPa, Young's modulus 72.5 GPa, Poisson's ratio 0.22. The crystal is so anisotropic that the mean is only a rough guide, since Reuss's and Voigt's bounds put the shear modulus between 24.8 and 34.7 GPa.", "A strain moves atoms by up to 0.08 Å, so a constant may depend on the strain's size.", "With 144 k-points on the coarse mesh in place of 100, the bulk and shear moduli are 43.1 and 30.3 GPa, and single strains' stiffnesses move by up to 4%.", "Held at the hybrid's lattice and not its own, and with its atoms relaxed, r²SCAN+rVV10 gives a bulk modulus of 53.0 GPa and a shear modulus of 29.9 GPa."], "on_the_method": {"caveats": ["With 144 k-points on the coarse mesh in place of 100, the bulk and shear moduli are 43.1 and 30.3 GPa, and single strains' stiffnesses move by up to 4%."]}}, "run_times": {"this_calculation": ["r²SCAN+rVV10 relaxation in a fixed cell for the elastic constants, 5 runs (5 atoms, 16×16×16 k-mesh): from 2.4 min to 6.6 min (both of those: 4 steps) on 16 vCPUs (Intel Xeon), summing to 21 min.", "HSE06+D3 relaxation in a fixed cell for the elastic constants, 4 runs (5 atoms, 100 k-points): from 2.9 min (4 steps) to 11 min (5 steps) on 16 vCPUs (Intel Xeon), summing to 25 min.", "r²SCAN+rVV10 single point for the elastic constants, 8 runs (5 atoms): from 7 s (100 k-points) to 10 s (144 k-points) on 4 vCPUs, summing to 66 s.", "r²SCAN+rVV10 single point for the elastic constants, 4 runs (5 atoms, 16×16×16 k-mesh): 32 to 85 s each on 16 vCPUs (Intel Xeon), summing to 3.1 min.", "HSE06+D3 single point for the elastic constants, 4 runs (5 atoms, 144 k-points): 61 to 75 s each on 16 vCPUs (AMD EPYC), summing to 4.4 min.", "Together these used 14 vCPU-hours."]}}